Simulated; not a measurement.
{"series": "Responses to fields and strains: GaN with n Li on cation sites and n Nb on cation sites, in a cell of 48 formula units, stress-free", "what_changes": "the number n", "about": "These values are gathered from the members' own records, and the series may have further members that aren't given here. A pair of members is compared in the methods that have both. The methods disagree on it if two put it in opposite orders, each by more than any stated margin, and it's otherwise too close to tell if one is within that margin. Signs are counted likewise. A percentage is null where the mean size is within the margin. Agreement between methods doesn't show that they're right.", "quantities": [{"quantity": "the wurtzite phase's static permittivity along c", "methods_and_checks": ["DFT, for one domain at 0 K, from structures that the learned potential PET-MAD proposed. Each functional has its own relaxations. Against measurements, the static permittivity of stress-free cells in r²SCAN+rVV10 had errors of +0 to +1% (2 values) in GaN."], "members": [{"member": "n = 0 (Ga48N48)", "r²SCAN+rVV10": 10.54, "r²SCAN": 10.63, "PBEsol": 11.19, "LDA": 10.7, "HSE06": 10.28}, {"member": "n = 2 (Ga44Li2Nb2N48)", "r²SCAN+rVV10": 11.63, "r²SCAN": 11.72, "PBEsol": 12.38, "LDA": 11.9, "HSE06": 11.4}, {"member": "n = 4 (Ga40Li4Nb4N48)", "r²SCAN+rVV10": 16.08, "r²SCAN": 16.29, "PBEsol": 17.12, "LDA": 16.44, "HSE06": 15.75}, {"member": "n = 6 (Ga36Li6Nb6N48)", "note": "Its own record lists a doubt. In r²SCAN+rVV10 and r²SCAN the wurtzite phase's gap is under 0.6 eV, where a functional's error in the gap can weigh heavily on the responses.", "r²SCAN+rVV10": 27.5, "r²SCAN": 29.07, "HSE06": 24.49}, {"member": "n = 8 (Ga32Li8Nb8N48)", "note": "Its own record lists a doubt. In r²SCAN+rVV10 and r²SCAN the wurtzite phase's gap is under 0.6 eV, where a functional's error in the gap can weigh heavily on the responses.", "r²SCAN+rVV10": 18.2, "r²SCAN": 18.17, "HSE06": 17.2}], "agreement": {"margin": 0.05, "all methods": {"on_each_member's_sign": {"agree": 5, "disagree": 0}, "on_each_pair's_order": {"agree": 10, "disagree": 0}}, "r²SCAN against r²SCAN+rVV10": {"on_each_member's_sign": {"agree": 5, "disagree": 0}, "on_each_pair's_order": {"agree": 10, "disagree": 0}, "mean_difference": 0.386, "mean_absolute_difference_as_percent_of_the_mean_size": 2.4, "mean_absolute_difference_in_changes_between_members_as_percent_of_their_mean_size": 8.2}, "HSE06 against r²SCAN+rVV10": {"on_each_member's_sign": {"agree": 5, "disagree": 0}, "on_each_pair's_order": {"agree": 10, "disagree": 0}, "mean_difference": -0.966, "mean_absolute_difference_as_percent_of_the_mean_size": 5.8, "mean_absolute_difference_in_changes_between_members_as_percent_of_their_mean_size": 15.6}, "PBEsol against r²SCAN+rVV10": {"on_each_member's_sign": {"agree": 3, "disagree": 0}, "on_each_pair's_order": {"agree": 3, "disagree": 0}, "mean_difference": 0.813, "mean_absolute_difference_as_percent_of_the_mean_size": 6.4, "mean_absolute_difference_in_changes_between_members_as_percent_of_their_mean_size": 7.0}, "LDA against r²SCAN+rVV10": {"on_each_member's_sign": {"agree": 3, "disagree": 0}, "on_each_pair's_order": {"agree": 3, "disagree": 0}, "mean_difference": 0.263, "mean_absolute_difference_as_percent_of_the_mean_size": 2.1, "mean_absolute_difference_in_changes_between_members_as_percent_of_their_mean_size": 3.6}}}, {"quantity": "the wurtzite phase's e33, in C/m²", "methods_and_checks": ["DFT, for one domain at 0 K, from structures that the learned potential PET-MAD proposed. Each functional has its own relaxations. This quantity wasn't checked against measurements in GaN."], "members": [{"member": "n = 0 (Ga48N48)", "r²SCAN+rVV10": 0.79, "r²SCAN": 0.73, "PBEsol": 0.75, "LDA": 0.81, "HSE06": 0.77}, {"member": "n = 2 (Ga44Li2Nb2N48)", "r²SCAN+rVV10": 0.87, "r²SCAN": 0.8, "PBEsol": 0.84, "LDA": 0.92, "HSE06": 0.84}, {"member": "n = 4 (Ga40Li4Nb4N48)", "r²SCAN+rVV10": 0.86, "r²SCAN": 0.74, "PBEsol": 0.82, "LDA": 0.92, "HSE06": 0.72}, {"member": "n = 6 (Ga36Li6Nb6N48)", "note": "Its own record lists a doubt. In r²SCAN+rVV10 and r²SCAN the wurtzite phase's gap is under 0.6 eV, where a functional's error in the gap can weigh heavily on the responses.", "r²SCAN+rVV10": -0.1, "r²SCAN": -0.49, "HSE06": -0.54}, {"member": "n = 8 (Ga32Li8Nb8N48)", "note": "Its own record lists a doubt. In r²SCAN+rVV10 and r²SCAN the wurtzite phase's gap is under 0.6 eV, where a functional's error in the gap can weigh heavily on the responses.", "r²SCAN+rVV10": 1.14, "r²SCAN": 0.89, "HSE06": 0.77}], "agreement": {"margin": 0.015, "all methods": {"on_each_member's_sign": {"agree": 5, "disagree": 0}, "on_each_pair's_order": {"agree": 6, "disagree": 2, "too_close_to_tell": 2}}, "r²SCAN against r²SCAN+rVV10": {"on_each_member's_sign": {"agree": 5, "disagree": 0}, "on_each_pair's_order": {"agree": 8, "disagree": 0, "too_close_to_tell": 2}, "mean_difference": -0.178, "mean_absolute_difference_as_percent_of_the_mean_size": 23.7, "mean_absolute_difference_in_changes_between_members_as_percent_of_their_mean_size": 32.8}, "HSE06 against r²SCAN+rVV10": {"on_each_member's_sign": {"agree": 5, "disagree": 0}, "on_each_pair's_order": {"agree": 6, "disagree": 2, "too_close_to_tell": 2}, "mean_difference": -0.2, "mean_absolute_difference_as_percent_of_the_mean_size": 26.6, "mean_absolute_difference_in_changes_between_members_as_percent_of_their_mean_size": 46.1}, "PBEsol against r²SCAN+rVV10": {"on_each_member's_sign": {"agree": 3, "disagree": 0}, "on_each_pair's_order": {"agree": 2, "disagree": 0, "too_close_to_tell": 1}, "mean_difference": -0.0367, "mean_absolute_difference_as_percent_of_the_mean_size": 4.4, "mean_absolute_difference_in_changes_between_members_as_percent_of_their_mean_size": 12.5}, "LDA against r²SCAN+rVV10": {"on_each_member's_sign": {"agree": 3, "disagree": 0}, "on_each_pair's_order": {"agree": 2, "disagree": 0, "too_close_to_tell": 1}, "mean_difference": 0.0433, "mean_absolute_difference_as_percent_of_the_mean_size": 5.2, "mean_absolute_difference_in_changes_between_members_as_percent_of_their_mean_size": 50.0}}}, {"quantity": "the wurtzite phase's d33 with its plane clamped, in pm/V", "methods_and_checks": ["DFT, for one domain at 0 K, from structures that the learned potential PET-MAD proposed. Each functional has its own relaxations. This quantity wasn't checked against measurements in GaN."], "members": [{"member": "n = 0 (Ga48N48)", "r²SCAN+rVV10": 1.96, "r²SCAN": 1.82, "PBEsol": 1.96, "LDA": 1.98, "HSE06": 1.92}, {"member": "n = 2 (Ga44Li2Nb2N48)", "r²SCAN+rVV10": 2.44, "r²SCAN": 2.26, "PBEsol": 2.5, "LDA": 2.54, "HSE06": 2.36}, {"member": "n = 4 (Ga40Li4Nb4N48)", "r²SCAN+rVV10": 2.97, "r²SCAN": 2.56, "PBEsol": 3.01, "LDA": 3.16, "HSE06": 2.52}, {"member": "n = 6 (Ga36Li6Nb6N48)", "note": "Its own record lists a doubt. In r²SCAN+rVV10 and r²SCAN the wurtzite phase's gap is under 0.6 eV, where a functional's error in the gap can weigh heavily on the responses.", "r²SCAN+rVV10": -0.44, "r²SCAN": -2.16, "HSE06": -2.48}, {"member": "n = 8 (Ga32Li8Nb8N48)", "note": "Its own record lists a doubt. In r²SCAN+rVV10 and r²SCAN the wurtzite phase's gap is under 0.6 eV, where a functional's error in the gap can weigh heavily on the responses.", "r²SCAN+rVV10": 5.78, "r²SCAN": 4.53, "HSE06": 4.09}], "agreement": {"margin": 0.05, "all methods": {"on_each_member's_sign": {"agree": 5, "disagree": 0}, "on_each_pair's_order": {"agree": 10, "disagree": 0}}, "r²SCAN against r²SCAN+rVV10": {"on_each_member's_sign": {"agree": 5, "disagree": 0}, "on_each_pair's_order": {"agree": 10, "disagree": 0}, "mean_difference": -0.74, "mean_absolute_difference_as_percent_of_the_mean_size": 27.2, "mean_absolute_difference_in_changes_between_members_as_percent_of_their_mean_size": 31.4}, "HSE06 against r²SCAN+rVV10": {"on_each_member's_sign": {"agree": 5, "disagree": 0}, "on_each_pair's_order": {"agree": 10, "disagree": 0}, "mean_difference": -0.86, "mean_absolute_difference_as_percent_of_the_mean_size": 31.6, "mean_absolute_difference_in_changes_between_members_as_percent_of_their_mean_size": 41.7}, "PBEsol against r²SCAN+rVV10": {"on_each_member's_sign": {"agree": 3, "disagree": 0}, "on_each_pair's_order": {"agree": 3, "disagree": 0}, "mean_difference": 0.0333, "mean_absolute_difference_as_percent_of_the_mean_size": 1.4, "mean_absolute_difference_in_changes_between_members_as_percent_of_their_mean_size": 5.9}, "LDA against r²SCAN+rVV10": {"on_each_member's_sign": {"agree": 3, "disagree": 0}, "on_each_pair's_order": {"agree": 3, "disagree": 0}, "mean_difference": 0.103, "mean_absolute_difference_as_percent_of_the_mean_size": 4.2, "mean_absolute_difference_in_changes_between_members_as_percent_of_their_mean_size": 16.8}}}, {"quantity": "the wurtzite phase's thickness coupling kt², in %", "methods_and_checks": ["DFT, for one domain at 0 K, from structures that the learned potential PET-MAD proposed. Each functional has its own relaxations. This quantity wasn't checked against measurements in GaN."], "members": [{"member": "n = 0 (Ga48N48)", "r²SCAN+rVV10": 1.6, "r²SCAN": 1.4, "PBEsol": 1.5, "LDA": 1.7, "HSE06": 1.6}, {"member": "n = 2 (Ga44Li2Nb2N48)", "r²SCAN+rVV10": 2.0, "r²SCAN": 1.7, "PBEsol": 1.9, "LDA": 2.2, "HSE06": 1.9}, {"member": "n = 4 (Ga40Li4Nb4N48)", "r²SCAN+rVV10": 1.8, "r²SCAN": 1.3, "PBEsol": 1.6, "LDA": 2.0, "HSE06": 1.3}, {"member": "n = 6 (Ga36Li6Nb6N48)", "note": "Its own record lists a doubt. In r²SCAN+rVV10 and r²SCAN the wurtzite phase's gap is under 0.6 eV, where a functional's error in the gap can weigh heavily on the responses.", "r²SCAN+rVV10": 0.0, "r²SCAN": 0.4, "HSE06": 0.6}, {"member": "n = 8 (Ga32Li8Nb8N48)", "note": "Its own record lists a doubt. In r²SCAN+rVV10 and r²SCAN the wurtzite phase's gap is under 0.6 eV, where a functional's error in the gap can weigh heavily on the responses.", "r²SCAN+rVV10": 3.9, "r²SCAN": 2.4, "HSE06": 2.0}], "agreement": {"margin": 0.15, "all methods": {"on_each_member's_sign": {"agree": 4, "disagree": 0, "too_close_to_tell": 1}, "on_each_pair's_order": {"agree": 8, "disagree": 1, "too_close_to_tell": 1}}, "r²SCAN against r²SCAN+rVV10": {"on_each_member's_sign": {"agree": 4, "disagree": 0, "too_close_to_tell": 1}, "on_each_pair's_order": {"agree": 9, "disagree": 0, "too_close_to_tell": 1}, "mean_difference": -0.42, "mean_absolute_difference_as_percent_of_the_mean_size": 31.2, "mean_absolute_difference_in_changes_between_members_as_percent_of_their_mean_size": 50.0}, "HSE06 against r²SCAN+rVV10": {"on_each_member's_sign": {"agree": 4, "disagree": 0, "too_close_to_tell": 1}, "on_each_pair's_order": {"agree": 8, "disagree": 1, "too_close_to_tell": 1}, "mean_difference": -0.38, "mean_absolute_difference_as_percent_of_the_mean_size": 33.3, "mean_absolute_difference_in_changes_between_members_as_percent_of_their_mean_size": 67.1}, "PBEsol against r²SCAN+rVV10": {"on_each_member's_sign": {"agree": 3, "disagree": 0}, "on_each_pair's_order": {"agree": 2, "disagree": 0, "too_close_to_tell": 1}, "mean_difference": -0.133, "mean_absolute_difference_as_percent_of_the_mean_size": 7.4, "mean_absolute_difference_in_changes_between_members_as_percent_of_their_mean_size": 25.0}, "LDA against r²SCAN+rVV10": {"on_each_member's_sign": {"agree": 3, "disagree": 0}, "on_each_pair's_order": {"agree": 3, "disagree": 0}, "mean_difference": 0.167, "mean_absolute_difference_as_percent_of_the_mean_size": 9.3, "mean_absolute_difference_in_changes_between_members_as_percent_of_their_mean_size": 25.0}}}, {"quantity": "the wurtzite phase's C33, in GPa", "methods_and_checks": ["DFT, for one domain at 0 K, from structures that the learned potential PET-MAD proposed. Each functional has its own relaxations. Against measurements, the stiffness of stress-free cells in r²SCAN+rVV10 had errors of −2 to +5% (5 values) in GaN."], "members": [{"member": "n = 0 (Ga48N48)", "r²SCAN+rVV10": 404.0, "r²SCAN": 399.0, "PBEsol": 382.0, "LDA": 409.0, "HSE06": 401.0}, {"member": "n = 2 (Ga44Li2Nb2N48)", "r²SCAN+rVV10": 358.0, "r²SCAN": 355.0, "PBEsol": 338.0, "LDA": 361.0, "HSE06": 356.0}, {"member": "n = 4 (Ga40Li4Nb4N48)", "r²SCAN+rVV10": 291.0, "r²SCAN": 287.0, "PBEsol": 272.0, "LDA": 290.0, "HSE06": 286.0}, {"member": "n = 6 (Ga36Li6Nb6N48)", "note": "Its own record lists a doubt. In r²SCAN+rVV10 and r²SCAN the wurtzite phase's gap is under 0.6 eV, where a functional's error in the gap can weigh heavily on the responses.", "r²SCAN+rVV10": 235.0, "r²SCAN": 225.0, "HSE06": 217.0}, {"member": "n = 8 (Ga32Li8Nb8N48)", "note": "Its own record lists a doubt. In r²SCAN+rVV10 and r²SCAN the wurtzite phase's gap is under 0.6 eV, where a functional's error in the gap can weigh heavily on the responses.", "r²SCAN+rVV10": 198.0, "r²SCAN": 195.0, "HSE06": 188.0}], "agreement": {"margin": 1.5, "all methods": {"on_each_member's_sign": {"agree": 5, "disagree": 0}, "on_each_pair's_order": {"agree": 10, "disagree": 0}}, "r²SCAN against r²SCAN+rVV10": {"on_each_member's_sign": {"agree": 5, "disagree": 0}, "on_each_pair's_order": {"agree": 10, "disagree": 0}, "mean_difference": -5.0, "mean_absolute_difference_as_percent_of_the_mean_size": 1.7, "mean_absolute_difference_in_changes_between_members_as_percent_of_their_mean_size": 3.0}, "HSE06 against r²SCAN+rVV10": {"on_each_member's_sign": {"agree": 5, "disagree": 0}, "on_each_pair's_order": {"agree": 10, "disagree": 0}, "mean_difference": -7.6, "mean_absolute_difference_as_percent_of_the_mean_size": 2.6, "mean_absolute_difference_in_changes_between_members_as_percent_of_their_mean_size": 7.3}, "PBEsol against r²SCAN+rVV10": {"on_each_member's_sign": {"agree": 3, "disagree": 0}, "on_each_pair's_order": {"agree": 3, "disagree": 0}, "mean_difference": -20.3, "mean_absolute_difference_as_percent_of_the_mean_size": 5.8, "mean_absolute_difference_in_changes_between_members_as_percent_of_their_mean_size": 2.7}, "LDA against r²SCAN+rVV10": {"on_each_member's_sign": {"agree": 3, "disagree": 0}, "on_each_pair's_order": {"agree": 3, "disagree": 0}, "mean_difference": 2.33, "mean_absolute_difference_as_percent_of_the_mean_size": 0.9, "mean_absolute_difference_in_changes_between_members_as_percent_of_their_mean_size": 5.3}}}]}